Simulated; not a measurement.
{"formula": "Sc2Pt2Ge3", "space_group": "Cmcm", "property": "electric field gradients and quadrupole couplings", "method": {"name": "r²SCAN", "program": "dft", "known_error": "These runs use's own PAW data, which differ from the ground state's."}, "notes": ["The gradients are for atoms at rest. Vzz is the tensor's principal value of largest size. A coupling is the size of eQVzz/h, for the isotope's tabulated quadrupole moment Q (Stone, IAEA, INDC(NDS)-0833, 2021). A site's number counts its element's sites in the structure's order.", "Spin–orbit coupling is left out, which can move the gradients at and beside Pt. In our tests it moved some heavy elements' by next to nothing, and Bi's in Bi₂Se₃ by over half.", "We haven't compared a gradient at Pt with measurement, so the known error doesn't cover it."], "caution": "Some of these results are doubtful; see the notes after them.", "structure": {"cell": {"a": 4.038, "b": 17.59, "c": 6.949}, "sites": [["Sc", "4c", 0, 0.0521, 0.25], ["Sc", "4c", 0, 0.8463, 0.25], ["Pt", "8f", 0, 0.3071, 0.5444], ["Ge", "4c", 0, 0.2235, 0.25], ["Ge", "8f", 0, 0.4379, 0.0689]], "relaxed_in": "r²SCAN", "starting_structure": "a guess, made by putting other elements into a known structure and scaling its cell"}, "values": {"sites": {"Sc1": {"Vzz_1e21_V_per_m2": -0.52, "asymmetry": 0.59, "isotope": "45Sc", "quadrupole_coupling_size_MHz": 2.78, "highest_NQR_line_MHz": 0.573}, "Sc2": {"Vzz_1e21_V_per_m2": -0.28, "asymmetry": 0.06, "isotope": "45Sc", "quadrupole_coupling_size_MHz": 1.47, "highest_NQR_line_MHz": 0.314}, "Pt": {"Vzz_1e21_V_per_m2": -8.54, "asymmetry": 0.36, "Vzz_axis": "at 37° to its shortest bond (to Ge)"}, "Ge1": {"Vzz_1e21_V_per_m2": 5.7, "asymmetry": 0.9, "isotope": "73Ge", "quadrupole_coupling_size_MHz": 27.0, "highest_NQR_line_MHz": 4.19}, "Ge2": {"Vzz_1e21_V_per_m2": 6.37, "asymmetry": 0.55, "isotope": "73Ge", "quadrupole_coupling_size_MHz": 30.2, "highest_NQR_line_MHz": 4.91}}}, "ground_state": {"method": "r²SCAN", "program": "dft", "energy_above_hull_meV_per_atom": 159, "magnetic_order": "none"}, "notes_on_the_results": {"notes": ["By Löwdin's projections in the DFT code, Pt's d orbitals hold 9.02 electrons, and dxy + dx²−y² − (dxz + dyz)/2 − dz² is +0.02, with z along the axis of Vzz. These counts move charge from anions to cations, so they compare only between sites with like neighbours, and to about 0.03 electron. A positive imbalance makes Vzz more positive, but uneven p orbitals, which aren't counted, often outweigh it.", "The gradient at Pt is what is left of large parts that cancel.", "At Sc1, Sc2, Ge1 and Ge2, a coarser mesh of k-points may change the gradient by up to a quarter, or by 0.04 × 10²¹ V/m² where it is small.", "Where the asymmetry is near 1, Vzz's sign and axis say little."]}, "run_times": {"this_property": ["r²SCAN single point with electric field gradients (14 atoms, 864 k-points): 3.8 min on 4 vCPUs (Intel Xeon).", "r²SCAN single point with electric field gradients on a coarser k-mesh as a check (14 atoms, 360 k-points): 1.9 min on 4 vCPUs (Intel Xeon).", "r²SCAN single point (14 atoms, 360 k-points): 16 s on 16 vCPUs (AMD EPYC).", "Together these used 27 vCPU-minutes."]}}